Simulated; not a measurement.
{"formula": "Sr4MgZn", "space_group": "P4/mmm", "property": "surface energy and work function", "of": {"face": "(1 0 0)", "termination": "half a plane of Sr2Mg, with Sr2Zn at 2.03 Å beneath it as cut"}, "method": {"name": "r²SCAN on a slab", "program": "dft", "known_error": "In our r²SCAN tests, work functions were 0.2 eV too low on average and up to 0.7 (37 faces of 16 crystals), and five elements' mean surface energies within 21% of measurement; compounds' are untested."}, "notes": ["The surface stress is rough: in our test on one face of a metal, it went from 0.8 to 1.9 N/m with the mesh and the thickness.", "The cut leaves half of one plane on each side, and a face that ends in a whole plane can have very different values.", "The cut breaks 15.1 Sr–Sr (3.69 to 4.40 Å), 6.7 Sr–Mg (3.59 Å) and 6.7 Sr–Zn (3.41 Å) bonds per nm², for the two new faces together.", "The slab is bare and stoichiometric. A learned potential (PET-OMat) chose its cut and starting positions, from which r²SCAN relaxed it, with its middle held. A reconstruction may have been missed, and no other thickness was tried."], "caution": "Some of these results are doubtful; see the notes after them.", "values": {"surface_energy_J_per_m2": 0.58, "work_function_eV": 2.74, "tensile_surface_stress_averaged_over_directions_N_per_m": 0.0, "outer_atoms_move_out_from_slab_middle_A": {"Sr": -0.37, "Mg": -0.69}}, "structure": {"cell": {"a": 4.055, "c": 14.702}, "sites": [["Sr", "2g", 0, 0, 0.3745], ["Sr", "2h", 0.5, 0.5, 0.1475], ["Mg", "1a", 0, 0, 0], ["Zn", "1d", 0.5, 0.5, 0.5]], "relaxed_in": "r²SCAN", "starting_structure": "a calculated one from the Open Quantum Materials Database", "slab": {"atoms": 48, "thickness_A": 16.2, "surface_cell": {"a": 4.05, "b": 29.4, "gamma": 90.0}}}, "ground_state": {"method": "r²SCAN", "program": "dft", "energy_above_hull_meV_per_atom": 25, "magnetic_order": "none"}, "notes_on_the_results": {"notes": ["Relaxing forms new Mg–Mg bonds of 3.05 Å.", "It moves Sr atoms by up to 1.5 Å, so the values are of a face that has rearranged, and may no longer end as it was cut.", "Another cut of this face gives 0.6 J/m², as the mean of its two sides."]}, "run_times": {"this_property": ["The learned potential PET-OMat, first guess at the structure, which DFT may not use (6 atoms): 9 s on 4 vCPUs (AMD EPYC).", "The learned potential PET-OMat, screening and relaxations of candidate slabs, 3 runs (at most 112 atoms): from 55 s (1 face) to 4.2 min (13 faces) on 16 vCPUs, summing to 6.3 min.", "r²SCAN relaxation in a fixed cell (6 atoms, 81 k-points, cell with vacuum, 3 steps): 30 s on 4 vCPUs (Intel Xeon).", "r²SCAN relaxation in a fixed cell, 3 runs (cell with vacuum): from 27 s (24 atoms, 27 k-points, 4 steps) to 2.6 min (48 atoms, 18 k-points, 6 steps) on 16 vCPUs, summing to 5.6 min.", "r²SCAN single point, 4 runs (6 atoms): from 32 s (980 k-points) to 72 s (952 k-points) on 4 vCPUs (Intel Xeon), summing to 3.4 min.", "r²SCAN single point, 4 runs: from 15 s (12 atoms, 448 k-points) to 2.4 min (24 atoms, 56 k-points, cell with vacuum) on 16 vCPUs, summing to 5.0 min.", "Together these used 4.8 vCPU-hours.", "These runs were for 4 cuts of its faces together."]}}